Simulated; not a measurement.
{"formula": "Ca3GaAs3", "space_group": "Cmce", "property": "orbital make-up of the electronic states", "method": {"name": "r²SCAN+rVV10, with Löwdin's projections of the states", "program": "our DFT code", "known_error": "In our tests on 61 crystals, our DFT code and VASP agreed within 0.05 eV on a centre and 1 point on a share nine times in ten, but another choice of orbitals often changes a share by 10 to 60% of itself, and typically moves a centre by 0.1 eV, or by 0.3 for an early metal's d and 0.7 for a metal's p."}, "notes": ["Our DFT code projects the states on free atoms' orbitals, made orthogonal by Löwdin's method, and our own script averages over energy, so counts and shares are approximate.", "A shell's centre is the mean energy of the middle 80% of its filled states, over all its element's atoms, and its marks are the means around their 10% and 90% points. Its count includes its share of the bonds, so a formally empty shell has one too.", "Energies are from the valence-band top, and states are counted down to −17 eV. A shell may have gaps between its marks, so its centre is a mean and needn't be a level. Weight in a distant band can pull a mark far out, and the centre too.", "The shares of the highest filled and the lowest empty state are means over any states that are degenerate with them. Those within 0.3 eV can differ, since a flatter band nearby can outweigh that state.", "The rest of the states lies in shells that aren't named, such as most elements' outer s, or in no orbital, as between the atoms. Most metals' empty p shells aren't projected on, so their neighbours' counts and shares take in part of that weight.", "The empty d shell of Ca is projected on for the shares, and not for the counts.", "The d shell of Ca is wide enough to take in part of the neighbours' states, so its weight in the filled states can be too high."], "caution": "The crystal's structure or ground state is in some doubt; see the notes after the results.", "structure": {"cell": {"a": 18.429, "b": 6.248, "c": 12.086}, "sites": [["Ca", "8f", 0, 0.1844, 0.146], ["Ca", "16g", 0.1776, 0.1944, 0.8699], ["Ga", "8d", 0.4116, 0, 0], ["As", "8f", 0, 0.2153, 0.3899], ["As", "16g", 0.1616, 0.2212, 0.6245]], "relaxed_in": "r²SCAN+rVV10", "starting_structure": "a calculated one from the Alexandria database"}, "values": {"filled_shells": {"Ga 4s": {"electrons_per_atom": 1.1, "centre_eV": -7.58, "lower_mark_eV": -11.8, "upper_mark_eV": -5.0}, "Ga 4p": {"electrons_per_atom": 2.1, "centre_eV": null, "lower_mark_eV": null, "upper_mark_eV": -2.0}, "As 4s": {"electrons_per_atom": 1.7, "centre_eV": -10.05, "lower_mark_eV": -11.4, "upper_mark_eV": -6.6}, "As 4p": {"electrons_per_atom": 4.5, "centre_eV": -1.83, "lower_mark_eV": -4.2, "upper_mark_eV": -0.7}}, "shares_within_0.3_eV_of_the_valence_band_top_percent": {"As 4p": 87, "Ca 3d": 10, "Ga 4p": 1, "the rest": 2}, "shares_within_0.3_eV_of_the_conduction_band_bottom_percent": {"Ca 3d": 58, "As 4p": 19, "Ga 4s": 11, "Ga 4p": 2, "As 4s": 1, "the rest": 8}, "shares_of_the_highest_filled_state_percent": {"As 4p": 91, "Ca 3d": 6, "the rest": 3}, "shares_of_the_lowest_empty_state_percent": {"Ca 3d": 60, "As 4p": 18, "Ga 4s": 12, "As 4s": 1, "the rest": 8}}, "ground_state": {"method": "r²SCAN+rVV10", "program": "our DFT code", "energy_above_hull_meV_per_atom": 19, "magnetic_order": "none"}, "notes_on_the_results": {"notes": ["Part of Ga 4p lies far down, among the s bands, which pull its lower mark down to −10.4 eV, and can pull its centre too, which comes out at −5.13 eV, so neither is given as a value.", "The remaining notes are on the crystal's structure and ground state.", "The crystal lies 19 meV per atom above another structure of this formula, one from the Materials Project in space group Pnma.", "At its size, the gap in r²SCAN+rVV10 is typically 20 to 40% too narrow, by our tests, and can be under half the real one."]}, "run_times": {"this_property": ["Our DFT code, r²SCAN+rVV10 single point with density of states, 2 runs (28 atoms, 75 k-points, 500-point k-mesh for the density of states): 1.8 to 5.7 min each on 16 vCPUs (Intel Xeon).", "Of these, the runs added for the analysis of the shells (methods run: r²SCAN+rVV10) used 28 vCPU-minutes.", "Of these, the runs added for the analysis of the band edges (methods run: r²SCAN+rVV10) used 91 vCPU-minutes.", "A calculation may also rest on runs that weren't added for it."]}}